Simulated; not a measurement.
{"formula": "NiAu2Sb6", "space_group": "P-31m", "property": "Bader charges", "method": {"name": "r²SCAN+rVV10, with Bader's analysis of the density", "program": "our DFT code", "known_error": "In our tests on over 100 crystals, our DFT code's and VASP's mean charges of an element differed by 0.01 e in the median, and by about 0.3 e at most, in perchlorates, where our DFT code's match a calculation with all the electrons."}, "notes": ["A Bader charge is not an oxidation state: in a salt it's usually smaller, and in an alloy it also counts how the atoms share the space.", "Our own script averages the atoms' charges, and gives any maximum of the density on a bond between two like atoms of a non-metal or metalloid to those atoms.", "Electrons between the atoms, as in an electride, count as an atom's unless the density has a maximum there.", "The values leave out spin–orbit coupling."], "structure": {"cell": {"a": 6.828, "c": 5.441}, "sites": [["Ni", "1a", 0, 0, 0], ["Au", "2d", "1/3", "2/3", 0.5], ["Sb", "6k", 0.3468, 0, 0.1983]], "relaxed_in": "r²SCAN+rVV10", "starting_structure": "a calculated one from the Alexandria database"}, "values": {"mean_charges_e": {"Ni": -0.19, "Au": -0.65, "Sb": 0.25}, "mean_basin_volumes_Å3": {"Ni": 15.6, "Au": 23.4, "Sb": 26.2}}, "ground_state": {"method": "r²SCAN+rVV10", "program": "our DFT code", "energy_above_hull_meV_per_atom": 80, "magnetic_order": "none"}, "run_times": {"this_property": ["Our DFT code, r²SCAN+rVV10 single point with Bader charges (9 atoms, 576 k-points): 13 s on 16 vCPUs (AMD EPYC)."]}}